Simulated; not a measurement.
{"formula": "CsYSnBr6", "space_group": "P312", "property": "band gap under pressure", "method": {"name": "r²SCAN+rVV10, from cells of slightly less and more volume with the shape and atoms relaxed, at 0 K", "program": "dft", "known_error": "In our tests of r²SCAN on nine mostly stiff crystals without moments, the gap's dE/d ln V was on average 1.0 eV from the measured one and its dE/dP 7 meV per GPa, though a soft crystal's error per GPa can be many times that."}, "notes": ["The slopes leave out spin–orbit coupling, which can change them.", "The remaining notes are on the crystal's structure and ground state.", "The gap of a halide in r²SCAN+rVV10 is typically 25 to 35% too narrow, by our tests.", "With spin–orbit coupling a gap in r²SCAN+rVV10 is usually too narrow, so it needn't be nearer the real one than the gap without."], "caution": "Some of these results are doubtful; see the notes after them.", "values": {"gap_slope_with_pressure_meV_per_GPa": -598, "gap_slope_with_log_volume_eV": 3.71, "least_direct_gap_slope_with_log_volume_eV": 3.71, "hydrostatic_bulk_modulus_GPa": 6.2}, "structure": {"cell": {"a": 7.557, "c": 7.457}, "sites": [["Cs", "1a", 0, 0, 0], ["Y", "1d", "1/3", "2/3", 0.5], ["Sn", "1f", "2/3", "1/3", 0.5], ["Br", "6l", 0.0166, 0.3896, 0.2779]], "relaxed_in": "r²SCAN+rVV10", "starting_structure": "a calculated one from the Alexandria database"}, "ground_state": {"method": "r²SCAN+rVV10", "program": "dft", "energy_above_hull_meV_per_atom": 49, "band_gap_eV": 3.63, "band_gap_with_spin_orbit_eV": 3.42, "magnetic_order": "none"}, "notes_on_the_results": {"notes": ["With 2% less and more volume (steps of 0.02 in ln V), and the shape and atoms relaxed, the pressure changes by +0.14 and −0.11 GPa, which is a bulk modulus of 6.2 GPa. Each 1% of volume changes a by −0.11% and c by 1.22%.", "The r²SCAN+rVV10 gap changes by −74 meV when squeezed and by +75 meV when stretched, so dE/d ln V is 3.71 eV and dE/dP is −598.0 meV per GPa.", "The gap stays direct, so the least direct gap has nearly the same slope.", "Its elastic constants didn't settle whether the structure is mechanically stable, and these results are for it with its symmetry kept."]}, "run_times": {"this_property": ["r²SCAN+rVV10 relaxation in a fixed cell, 7 runs (9 atoms, 5×5×5 k-mesh): from 9 s (1 step) to 15 s (4 steps) on 16 vCPUs (Intel Xeon), summing to 75 s.", "r²SCAN+rVV10 single point with band energies, 3 runs (9 atoms, bands at 18 k-points): from 18 s (3×3×3 k-mesh) to 19 s (36 k-points) on 4 vCPUs (Intel Xeon), summing to 55 s.", "Together these used 24 vCPU-minutes."]}}